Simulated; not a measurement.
{"formula": "LaGa2Al2", "space_group": "P4/nmm", "property": "relaxed structure and formation energy", "method": {"name": "r²SCAN", "program": "dft", "known_error": "On alloys and other crystals with few anions or none in our tests, it missed measured formation enthalpies by 0.05 eV per atom and volumes by 1.5% on average. Its competing phases and elements may have used any of our builds. Put on one zero, their energies agreed within 0.13 meV per atom in nine of ten, but about one magnetic run in fifty ended in another state."}, "notes": ["A learned potential took the relaxation's first steps, and DFT finished it. No distortion of lower symmetry was looked for, except any that an order of spins or orbitals brings, so the crystal may be unstable against one.", "The hull is built from a list of measured and predicted phases of these elements, in the same method. Most of those were relaxed by a learned potential and then loosely by DFT, which in a few left the potential's cell as it was.", "The states at the Fermi level are averaged over about 0.1 eV.", "A label such as Ga1 counts that element's sites, in the structure's order.", "The formation energy is relative to double hcp La, α-Ga and fcc Al."], "structure": {"origin_choice": 2, "cell": {"a": 4.418, "c": 10.545}, "sites": [["La", "2c", 0.25, 0.25, 0.2444], ["Ga", "2a", 0.75, 0.25, 0], ["Ga", "2c", 0.25, 0.25, 0.6333], ["Al", "2b", 0.75, 0.25, 0.5], ["Al", "2c", 0.25, 0.25, 0.8724]], "relaxed_in": "r²SCAN", "before_relaxation": {"source": "a calculated one from the Alexandria database", "space_group": "P4/nmm", "origin_choice": 2, "cell": {"a": 4.369, "c": 10.891}, "sites": [["La", "2c", 0.25, 0.25, 0.2441], ["Ga", "2a", 0.75, 0.25, 0], ["Ga", "2c", 0.25, 0.25, 0.6365], ["Al", "2b", 0.75, 0.25, 0.5], ["Al", "2c", 0.25, 0.25, 0.8692]]}}, "values": {"formation_energy_eV_per_atom": -0.505, "energy_above_hull_meV_per_atom": 45, "cohesive_energy_eV_per_atom": 3.86, "band_gap_eV": 0.0, "states_at_fermi_level_per_eV_per_atom": 0.37, "unenhanced_sommerfeld_coefficient_mJ_per_K2_per_mol_of_atoms": 0.88, "density_g_per_cm3": 5.36, "volume_Å3_per_atom": 20.58, "magnetic_order": "none", "dimensions_of_bonding": 3, "is_polar": false, "nearest_neighbours_Å": {"Ga–Al": 2.52, "La–Al": 3.36}, "neighbours": {"La": "8 Al (4 at 3.36 and 4 at 3.49 Å) and 8 Ga (4 at 3.38 and 4 at 3.39 Å)", "Ga1": "4 Al at 2.59 Å, 4 Ga at 3.12 Å and 4 La at 3.39 Å [distorted cuboctahedron]", "Ga2": "5 Al (1 at 2.52 and 4 at 2.62 Å) and 4 La at 3.38 Å", "Al1": "4 Ga at 2.62 Å, 4 Al at 3.12 Å and 4 La at 3.49 Å [distorted cuboctahedron]", "Al2": "5 Ga (1 at 2.52 and 4 at 2.59 Å) and 4 La at 3.36 Å"}, "lowest_mixture_of_other_formulas": [{"formula": "LaGa2Al", "space_group": "C2/m", "share_of_atoms": 0.8, "formation_energy_eV_per_atom": -0.667, "structure_is_by_analogy": true}, {"formula": "Al", "share_of_atoms": 0.2}], "energy_above_that_mixture_meV_per_atom": 28}, "notes_on_the_results": {"notes": ["The crystal lies 45 meV per atom above another structure of this formula, one from the Materials Project in space group I4/mmm. That structure has a formation energy of −0.551 eV per atom and 20.3 Å³ per atom, and is listed with 5 atoms in its primitive cell. On its own mesh of k-points, that structure's gap is zero in r²SCAN. The Materials Project or the COD lists a sample in that space group.", "No lower state came from starting with parallel or opposed spins."]}, "run_times": {"relaxation_and_ground_state": ["The learned potential PET-MAD, first guess at the structure, which DFT may not use (10 atoms): 9 s on 4 vCPUs (AMD EPYC).", "r²SCAN single point, 7 runs (10 atoms): from 8 s (196 k-points, light settings) to 25 s (192 k-points, spin-polarised, light settings) on 4 vCPUs (Intel Xeon), summing to 2.0 min.", "r²SCAN single point, 4 runs (20 atoms, spin-polarised, light settings): from 9 s (98 k-points) to 17 s (96 k-points) on 16 vCPUs (Intel Xeon), summing to 54 s.", "r²SCAN relaxation (10 atoms, 196 k-points, 5 steps): 6 s on 16 vCPUs (Intel Xeon).", "r²SCAN single point with band energies (10 atoms, 256 k-points, bands at 121 k-points): 10 s on 16 vCPUs (Intel Xeon).", "Together these used 27 vCPU-minutes."]}}